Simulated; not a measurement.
{"formula": "Mn3Sn", "space_group": "P6_3/mmc", "property": "sound speeds, the Debye temperature, and rough estimates of the thermal conductivity", "method": {"name": "Christoffel's equation for sound, starting from the crystal as relaxed in optB88-vdW", "program": "VASP 6.6.1", "run_in": "optB88-vdW", "by_quantity": ["Debye temperature, longitudinal speed of sound, transverse speed of sound: optB88-vdW, from the elastic constants"], "in_general": "The elastic constants, from strained cells in the ground state's own method, give the speeds and the Debye temperature. Cahill's model gives the conductivity of a glass, and Slack's formula a rough one for the crystal, with no scattering calculated and the anharmonicity guessed from Poisson's ratio. In our test on 51 measured crystals, with r²SCAN's elastic constants, Slack's was typically off by a factor of 2.6, either way. The ground state's own program gives the stresses. Our own scripts fit the elastic constants to them, and apply the published formulas.", "as_run": ["These figures are from a single magnetic domain's constants, so the speeds along each axis depend on which domain that is."], "caveats": ["Real crystals have a little extra Mn on the Sn sites. This is the ideal Mn₃Sn."]}, "structure": {"cell": {"a": 5.483, "c": 4.367}, "sites": [["Mn", "6h", 0.8461, 0.6922, 0.25], ["Sn", "2c", "1/3", "2/3", 0.25]], "relaxed_in": "optB88-vdW", "starting_structure": "a measured one from the Crystallography Open Database"}, "values": {"longitudinal_sound_speed_of_a_polycrystal_in_km/s": 4.65, "shear_sound_speed_of_a_polycrystal_in_km/s": 2.43, "Debye_mean_of_the_sound_speeds_in_km/s": 2.67, "highest_sound_speed_in_any_direction_in_km/s": 5.36, "lowest_sound_speed_in_any_direction_in_km/s": 1.73, "acoustic_impedance_of_a_polycrystal_in_MRayl": 38.5, "Debye_temperature_from_the_elastic_constants_in_K": 328, "least_lattice_thermal_conductivity_at_300_K_by_Cahill's_model_in_W/(m_K)": 0.82, "lattice_thermal_conductivity_at_300_K_by_Slack's_formula_in_W/(m_K)": null}, "notes_on_the_results": {"notes": ["Sound, from the elastic constants by VASP's optB88-vdW: in a polycrystal 4.65 km/s lengthwise and 2.43 in shear, from a bulk modulus of 114 GPa, a shear modulus of 48.8 GPa and a density of 8.28 g/cm³. Its acoustic impedance is 38.5 MRayl.", "The three waves' speeds in km/s are 5.36, 2.40 and 2.12 along a; 4.80, 2.87 and 1.84 along b; 5.14, 2.12 and 1.73 along c. Over all directions they range from 1.73 to 5.36.", "Debye temperature: 328 K, from a mean speed of 2.67 km/s, which is over the single crystal's directions and weights the slowest waves most.", "Cahill's model gives 0.82 W/(m K) at 300 K for the conductivity that its lattice would have as a glass, which is roughly the least that it could have.", "In optB88-vdW it is a metal, whose electrons carry and scatter heat, so Slack's estimate is left out.", "Its magnetic order has less symmetry than the crystal. These figures are from a single magnetic domain's constants, so the speeds along each axis depend on which domain that is."]}, "run_times": {"this_calculation": ["The learned potential PET-OMat, finite-difference Hessian to precondition DFT's relaxation, 7 runs (16 atoms): 10 to 13 s each on 4 vCPUs (Intel Xeon), summing to 82 s.", "VASP, optB88-vdW relaxation in a fixed cell for the elastic constants, 7 runs (16 atoms, 858 k-points, spin-polarised): from 47 min (3 steps) to 3.9 h (5 steps) on 32 vCPUs, summing to 19 h.", "Together these used 612 vCPU-hours."]}}